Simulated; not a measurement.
{"formula": "Nb3Ge", "space_group": "I-4", "property": "relaxed structure and formation energy", "method": {"name": "r²SCAN", "program": "dft", "known_error": "On alloys and other crystals with few anions or none in our tests, it missed measured formation enthalpies by 0.05 eV per atom and volumes by 1.5% on average. Its competing phases and elements may have used any of our builds. Put on one zero, their energies agreed within 0.13 meV per atom in nine of ten, but about one magnetic run in fifty ended in another state."}, "notes": ["A learned potential took the relaxation's first steps, and DFT finished it. No distortion of lower symmetry was looked for, except any that an order of spins or orbitals brings, so the crystal may be unstable against one.", "The hull is built from a list of measured and predicted phases of these elements, in the same method. Most of those were relaxed by a learned potential and then loosely by DFT, which in a few left the potential's cell as it was.", "In our tests the cohesive energies of 22 transition metals missed by 0.4 eV per atom on average, and a compound carries its elements' errors in proportion.", "The states at the Fermi level are averaged over about 0.1 eV.", "A label such as Nb1 counts that element's sites, in the structure's order.", "The formation energy is relative to bcc Nb and diamond Ge."], "structure": {"cell": {"a": 10.37, "c": 5.208}, "sites": [["Nb", "8g", 0.0109, 0.1456, 0.2308], ["Nb", "8g", 0.0813, 0.5955, 0.0171], ["Nb", "8g", 0.1957, 0.7156, 0.4898], ["Ge", "8g", 0.023, 0.2091, 0.7303]], "relaxed_in": "r²SCAN", "before_relaxation": {"source": "a calculated one from the Alexandria database", "space_group": "I-4", "cell": {"a": 10.422, "c": 5.233}, "sites": [["Nb", "8g", 0.0107, 0.1461, 0.2319], ["Nb", "8g", 0.0818, 0.5957, 0.0174], ["Nb", "8g", 0.1957, 0.7152, 0.4887], ["Ge", "8g", 0.0222, 0.2091, 0.7314]]}}, "values": {"formation_energy_eV_per_atom": -0.348, "energy_above_hull_meV_per_atom": 36, "cohesive_energy_eV_per_atom": 6.14, "band_gap_eV": 0.0, "states_at_fermi_level_per_eV_per_atom": 0.64, "unenhanced_sommerfeld_coefficient_mJ_per_K2_per_mol_of_atoms": 1.52, "density_g_per_cm3": 8.33, "volume_Å3_per_atom": 17.5, "magnetic_order": "none", "dimensions_of_bonding": 3, "is_polar": false, "nearest_neighbours_Å": {"Nb–Nb": 2.6, "Nb–Ge": 2.62}, "neighbours": {"Nb1": "4 Ge (1 at 2.62, 2 at 2.69 and 1 at 2.71 Å) and 11 Nb at 2.91 to 3.58 Å", "Nb2": "12 Nb (1 at 2.60 and 11 at 3.00 to 3.33 Å) and 2 Ge at 2.64 and 2.74 Å", "Nb3": "3 Ge (1 at 2.66, 1 at 2.71 and 1 at 2.95 Å) and 11 Nb at 2.91 to 3.58 Å", "Ge": "9 Nb at 2.62 to 2.95 Å"}, "shortest_distances_of_other_pairs_Å": {"Ge–Ge": 3.91}, "lowest_mixture_of_other_formulas": [{"formula": "Nb2Ge", "space_group": "Pnma", "share_of_atoms": 0.75, "formation_energy_eV_per_atom": -0.511, "structure_is_from": "Alexandria"}, {"formula": "Nb", "share_of_atoms": 0.25}], "energy_above_that_mixture_meV_per_atom": 36}, "measured": ["Measured on Nb3Ge (A15, Pm-3n): Sommerfeld coefficient 7.5 mJ/(K²·mol of atoms).", "Measured on Nb3Ge (A15, Pm-3n): Sommerfeld coefficient 7.6 mJ/(K²·mol of atoms).", "Measured on Nb3Ge (phase not stated): band gap 0 eV (a metal, no gap).", "Measured on Nb3Ge (Pm-3n): band gap 0 eV (a metal, no gap).", "Measured on Nb3Ge (β-W type, Pm-3n): density 8.47 g/cm³ (X-ray density).", "Measured on Nb3Ge (Pm-3n): volume 17.25 Å³/atom (diffraction)."], "notes_on_the_results": {"notes": ["Another structure of this formula, one from the Materials Project in space group P4_2/n, lies 28 meV per atom below the crystal. That structure has a formation energy of −0.376 eV per atom and 17.5 Å³ per atom, and is listed with 32 atoms in its primitive cell. On its own mesh of k-points, that structure's gap is zero in r²SCAN. The Materials Project or the COD lists a sample in that space group.", "The relaxed crystal is itself among the listed phases, one built by analogy with a form of Ta₃Ge.", "No lower state came from starting with parallel or opposed spins."]}, "run_times": {"relaxation_and_ground_state": ["The learned potential PET-MAD, first guess at the structure, which DFT may not use (16 atoms): 12 s on 4 vCPUs (AMD EPYC).", "r²SCAN single point, 2 runs (16 atoms): 17 s (160 k-points, light settings) and 22 s (45 k-points, spin-polarised) on 4 vCPUs (AMD EPYC).", "r²SCAN single point, 10 runs (16 atoms): from 13 s to 44 s (both of those: 160 k-points, spin-polarised, light settings) on 16 vCPUs (AMD EPYC), summing to 3.3 min.", "r²SCAN relaxation (16 atoms, 160 k-points, 6 steps): 21 s on 16 vCPUs (AMD EPYC).", "r²SCAN single point with band energies (16 atoms, 160 k-points, bands at 166 k-points): 31 s on 16 vCPUs (AMD EPYC).", "Together these used 70 vCPU-minutes."]}}